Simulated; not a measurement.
{"step": "CH2C(N)CH2O* → CH2C(CH2)N* + O*", "face": "Cu(111)", "about": "Part of a network of reactions for the thermal atomic layer deposition of Cu on itself. The slab was cut from the crystal at rev-vdW-DF2's lattice (a = 3.608 Å), and is 6.2 Å thick, with its lowest 50% of atoms held. In rev-vdW-DF2's tests of this slab with Cl, CO and an adatom, a finer k-mesh than the energies' moved an energy of adsorption by up to 0.02 eV (1.4%), a wider cell (where the site was the same) by 0.03 eV (2.2%), and more held layers by 0.04 eV (3.0%), where the percentages are of those energies' mean size.", "method": "Plane-wave PAW DFT in our DFT code. rev-vdW-DF2 made the structures and vibrations, from starts that learned potentials proposed, and r²SCAN+rVV10, optB88-vdW and RPBE are single points on those structures. optB88-vdW is close kin to rev-vdW-DF2, so their agreement shows little, and RPBE has no dispersion, so it binds large fragments too weakly. A star marks what is adsorbed. Each fragment is alone in its cell on a clean face, where a film that grows is crowded and rough. Energies are electronic, with no zero-point energy unless they say so. The slab is Cu64, with its lowest 32 atoms held, in a cell of 0.90 nm² by 22.5 Å, with a dipole correction. Its k-mesh is 2×2 shifted for structures and 4×4 shifted for energies, which are extrapolated from a Gaussian smearing of 0.2 eV. Each energy had a search for lower electronic states. rev-vdW-DF2's also tested for a magnet, and the other methods have spin only where it found one. Wavenumbers are with the slab held still, so by the reduced mass the stretch of a bond to one of its atoms is too low, by up to about half where that atom is much the lighter. Reactants and products are each at their lowest found, and apart, from runs that aren't among those timed here. Atoms count as bonded within 1.22 times the sum of their covalent radii plus 0.1 Å, and hollows of different stacking aren't told apart.", "search": "The learned potential PET-MAD began 18 scans and 40 guesses with the bonds half made, and refined the lowest, which it also tried at 24 other places. Another learned potential climbed from 32 copies of the lowest tops. DFT tried 4 of the lowest paths, and a lower one may exist. Moves between sites and conformers are taken to be faster than the step. One calculator jumped between all these structures, which is the likely cause of any warning on its trajectory's energy.", "known_errors": ["Against 15 barriers of small molecules on Ru, Rh, Ir and NiAl, derived from measurements (three are those of functionals that match molecular beams, one of them RPBE), the mean absolute error was 0.41 eV (46% of the mean size) in rev-vdW-DF2, 0.50 (55%) in r²SCAN+rVV10, 0.35 (39%) in optB88-vdW and 0.16 (18%) in RPBE. On average rev-vdW-DF2 put the 7 from the gas 0.56 eV (77%) too low, the 5 splittings on the surface 0.29 eV (31%) too low and the 3 recombinations 0.28 eV (22%) too high. In rev-vdW-DF2, 29 differences between them of over 0.2 eV (0.87 on average) were 58% off, and 86% had the right sign. So rev-vdW-DF2 missed our pass mark (0.2 eV and 25%, with differences under 50% off and 85% right in sign). RPBE met it. Trends between faces are barely tested. No measured case had a halogen, a precursor or a large ligand, or was on Mo or a silicide.", "A random 162 steps were searched again on PET-MAD alone, about three times as hard and from another seed. In rev-vdW-DF2 its top was over 0.1 eV lower (about 14% of a typical barrier) in 24, and that much higher in 11. Only 10 of the lower ones were converged saddles that lead to the products, and those were at most 0.5 eV lower.", "As a test of the program alone, VASP made r²SCAN+rVV10 single points on the same structures for 1099 steps of smaller fragments without spin. Its barriers differed from our DFT code's by a mean 0.004 eV (0.6% of their mean size), and by at most 0.03."], "outcome": "The top is a saddle that was converged on DFT's forces, with a negative curvature along its mode. DFT relaxations from its two sides gave the structures before and after it. Those could stop at 0.05 eV/Å, so either may be a shelf and no true minimum.", "top_above_the_reactants_eV": {"rev-vdW-DF2": 1.14, "r²SCAN+rVV10": 1.17, "optB88-vdW": 1.13, "RPBE": 1.17, "range": "0.04 eV, 3% of their mean size (0.04 eV without RPBE)"}, "reaction_energy_eV": {"rev-vdW-DF2": 0.5, "r²SCAN+rVV10": 0.36, "optB88-vdW": 0.51, "RPBE": 0.56, "range": "0.20 eV, 41% of their mean size (0.15 eV without RPBE)", "signs": "agree"}, "rates": {"about": "By transition-state theory, at kT/h over the highest in free energy of the top and the two sides, with no tunnelling, diffusion or count of equivalent paths. Where two fragments meet, a constant is per site, and is to be multiplied by both coverages. The adsorbate's atoms vibrate harmonically on a rigid slab, with imaginary modes and those under 50 cm⁻¹ raised to that, which understates the entropy of what is loosely bound.", "°C": [200, 300, 400], "forward": {"rev-vdW-DF2_zero_point_change_to_the_top_eV": -0.09, "rev-vdW-DF2_prefactor_over_the_top_at_300_°C_per_s": "7.8e+12", "log10_rate_constant_per_s": {"rev-vdW-DF2": [1.7, 3.7, 5.2], "r²SCAN+rVV10": [1.3, 3.4, 4.9], "optB88-vdW": [1.8, 3.8, 5.2], "RPBE": [1.3, 3.4, 4.9], "range": [0.5, 0.4, 0.3], "range_without_RPBE": [0.5, 0.4, 0.3]}}, "backward": {"rev-vdW-DF2_zero_point_change_to_the_top_eV": -0.04, "rev-vdW-DF2_prefactor_over_the_top_at_300_°C_per_s": "8.2e+12", "log10_rate_constant_per_s": {"rev-vdW-DF2": [6.5, 7.6, 8.5], "r²SCAN+rVV10": [4.6, 6.1, 7.1], "optB88-vdW": [6.6, 7.8, 8.6], "RPBE": [6.7, 7.8, 8.6], "range": [2.1, 1.7, 1.5], "range_without_RPBE": [2.0, 1.7, 1.5]}}}, "in_rev-vdW-DF2": {"apart": {"CH2C(N)CH2O*": "C to 1 Cu (×2); N to 3 Cu; O to 2 Cu", "CH2C(CH2)N*": "C to 1 Cu (×3); N to 3 Cu", "O*": "O to 3 Cu"}, "along_the_path": {"before": {"eV_against_the_top_on_the_structures_mesh": -1.14, "parting_C6–O9_Å": 1.42, "bonded": "C to 1 Cu (×2); N to 3 Cu; O to 2 Cu"}, "top": {"eV_against_the_top_on_the_structures_mesh": 0.0, "parting_C6–O9_Å": 2.22, "bonded": "C to 1 Cu (×2); N to 3 Cu; O to 3 Cu"}, "after": {"eV_against_the_top_on_the_structures_mesh": -0.37, "parting_C6–O9_Å": 3.04, "bonded": "C to 1 Cu (×3); N to 3 Cu; O to 3 Cu"}}, "at_the_top": {"bonds_to_the_slab_Å": {"C1–Cu(s)": [2.33], "C4–Cu(s)": [2.15], "N5–Cu(s)": [1.93, 1.94, 2.1], "O9–Cu(s)": [1.91, 1.92, 2.01]}, "own_bonds_Å": {"C1–H2": 1.11, "C1–H3": 1.1, "C1–C4": 1.49, "C4–N5": 1.37, "C4–C6": 1.41, "C6–H7": 1.09, "C6–H8": 1.09}, "bader_charge_e": -1.64, "bader_charges_e": {"C1": -0.25, "H2": 0.03, "H3": 0.04, "C4": 0.39, "N5": -1.08, "C6": 0.04, "H7": 0.06, "H8": 0.07, "O9": -0.92}, "work_function_eV": {"clean": 5.02, "with_it": 4.6}, "d_band_centre_of_the_bonded_atoms_when_clean_eV": -2.44, "largest_move_of_a_slab_atom_Å": 0.18, "wavenumbers_cm-1": "264i 116 153 213 231 255 326 357 397 453 529 590 615 660 849 864 927 970 1025 1227 1259 1366 1425 2873 3007 3075 3179", "structure_Å": "C1 0.00 0.00 1.87; H2 -0.04 1.09 2.08; H3 0.79 -0.47 2.46; C4 -1.34 -0.64 2.00; N5 -2.40 -0.08 1.32; C6 -1.47 -1.86 2.70; H7 -0.65 -2.23 3.30; H8 -2.47 -2.25 2.88; O9 -1.13 -3.49 1.23; Cu(s) 0.19 1.43 0.04; Cu(s) -1.06 -0.80 -0.13; Cu(s) -3.75 -0.80 0.16; Cu(s) -2.40 1.45 0.13; Cu(s) -1.13 -5.19 0.15; Cu(s) -2.50 -3.02 -0.02; Cu(s) 0.24 -2.98 0.00"}}, "run_times": ["a search for a fragment's poses with the learned potential PET-MAD (73 atoms): 627 s on 16 vCPUs (Intel Xeon).", "a search for a step's saddles with the learned potential PET-MAD (73 atoms): 526 s on 16 vCPUs (Intel Xeon).", "rev-vdW-DF2 search for a saddle and its ends in our DFT code, with the learned potential PET-MAD choosing the steps, 2 runs (73 atoms): 580 to 1,805 s each on 16 vCPUs (AMD EPYC, Intel Xeon).", "rev-vdW-DF2 relaxation of a slab in our DFT code (64 atoms): 33 s on 16 vCPUs (AMD EPYC).", "rev-vdW-DF2 single point on a slab in our DFT code, with a search for lower electronic states, 3 runs (64 to 73 atoms): 61 to 339 s each on 16 vCPUs (AMD EPYC, Intel Xeon).", "r²SCAN+rVV10 single point on a slab in our DFT code, with a search for lower electronic states, 2 runs (64 to 73 atoms): 156 to 179 s each on 16 vCPUs (AMD EPYC).", "optB88-vdW single point on a slab in our DFT code, with a search for lower electronic states, 2 runs (64 to 73 atoms): 51 to 161 s each on 16 vCPUs (AMD EPYC, Intel Xeon).", "RPBE single point on a slab in our DFT code, with a search for lower electronic states, 2 runs (64 to 73 atoms): 42 to 62 s each on 16 vCPUs (AMD EPYC, Intel Xeon).", "searches for saddles and their ends with a learned potential, and not DFT (73 atoms): 14 s on one shared H100.", "rev-vdW-DF2 force constants of an adsorbate by finite differences in our DFT code, 2 runs (73 atoms): 625 to 775 s each on 16 vCPUs (Intel Xeon)."]}